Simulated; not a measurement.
{"formula": "Ni2O(SO4)", "space_group": "I4_1/amd", "property": "electric field gradients and quadrupole couplings", "method": {"name": "r²SCAN+U (U = 2.4 eV on Ni)", "program": "our DFT code", "known_error": "In our tests on 74 crystals, none a known magnet or with a U, 83 quadrupole couplings lay typically 10% from the measured ones, but small ones can be far off, and in four salts with nearly degenerate d orbitals Fe's Mössbauer splittings were mostly 1.6 to 3 times too large."}, "notes": ["The gradients are for atoms at rest. Vzz is the tensor's principal value of largest size. A coupling is the size of eQVzz/h, for the isotope's tabulated quadrupole moment Q (Stone, IAEA, INDC(NDS)-0833, 2021). A site's number counts its element's sites in the structure's order.", "The gradient at Ni is less sure than the known error says. In our repeats of gradients over 0.3 × 10²¹ V/m² that passed our other checks, our DFT code's and VASP's sizes differed by over a quarter at 17 of 48 sites of Ni and 12 of 44 of Ir, against 4% of all others.", "The gradients are those of the magnetic state, whose order, uneven filling of the orbitals or slight distortion can give a site a gradient or an asymmetry that the structure's symmetry forbids. Where it makes a site's atoms differ, the largest is given. An NQR line leaves out the hyperfine field of that order, which would split it.", "The remaining notes are on the crystal's structure and ground state.", "In our tests on oxides of divalent Mn or Ni, the gap in r²SCAN with a U was mostly too narrow, by up to 1.8 eV.", "r²SCAN+U can choose the wrong magnetic order, or give one to a crystal that really has none."], "structure": {"origin_choice": 2, "cell": {"a": 5.422, "c": 11.876}, "sites": [["Ni", "8c", 0, 0, 0], ["S", "4b", 0, 0.25, 0.375], ["O", "4a", 0, 0.75, 0.125], ["O", "16h", 0, 0.0239, 0.3059]], "relaxed_in": "r²SCAN+U (U = 2.4 eV on Ni)", "starting_structure": "a calculated one from the Alexandria database"}, "values": {"sites": {"Ni": {"Vzz_1e21_V_per_m2": -12.8, "asymmetry": 0.01, "isotope": "61Ni", "quadrupole_coupling_size_MHz": 50.3, "highest_NQR_line_MHz": 25.2}, "S": {"Vzz_1e21_V_per_m2": 1.05, "asymmetry": 0.0, "isotope": "33S", "quadrupole_coupling_size_MHz": 1.76, "highest_NQR_line_MHz": 0.878}, "O1": {"Vzz_1e21_V_per_m2": 3.23, "asymmetry": 0.0, "Vzz_axis": "along c", "isotope": "17O", "quadrupole_coupling_size_MHz": 2.0, "highest_NQR_line_MHz": 0.6}, "O2": {"Vzz_1e21_V_per_m2": 14.6, "asymmetry": 0.15, "Vzz_axis": "towards a neighbouring S", "isotope": "17O", "quadrupole_coupling_size_MHz": 9.03, "highest_NQR_line_MHz": 2.7}}}, "ground_state": {"method": "r²SCAN+U", "program": "our DFT code", "energy_above_hull_meV_per_atom": 73, "magnetic_order": "antiferromagnetic"}, "notes_on_the_results": {"notes": ["By Löwdin's projections, O1's p orbital along the axis of Vzz holds 1.70 electrons, and the two across it 1.79 each on average; O2's p orbital along the axis of Vzz holds 1.46 electrons, and the two across it 1.81 each on average. These counts move charge from anions to cations, so they compare only between sites with like neighbours, and to about 0.03 electron. In our tests such counts followed large changes of a gradient, but not always those of about 10%."]}, "run_times": {"this_property": ["Our DFT code, r²SCAN+U single point with electric field gradients (16 atoms, 200 k-points, spin-polarised): 18 s on 16 vCPUs (AMD EPYC).", "Our DFT code, r²SCAN+U single point (16 atoms, 200 k-points, spin-polarised): 20 s on 16 vCPUs (AMD EPYC).", "Together these used 10 vCPU-minutes."]}}